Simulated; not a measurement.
{"molecule": "CHBrI", "what": "The cross section and rate for the ionisation of bromoiodomethyl radical by electrons, with its polarisability, in the gas", "formula": "CHBrI", "about": "Each species is calculated as one molecule in vacuum, in its lowest form found. Molecules are chosen to fill series, and some have never been made.", "series": ["The ions of CBrIX, in the gas", "The ions of CHIX, in the gas", "The ions of CHBrX, in the gas", "The ions of CHₙBrI, in the gas", "The ions of CHBrₙI, in the gas", "The ions of CHBrIₙ, in the gas"], "method": {"structure": "The lowest form found of the neutral, a doublet, from starts that the learned potential OrbMol-v2 proposed. It was relaxed in ωB97X-D3(BJ), in PySCF.", "cross_section": "The binary-encounter-Bethe (BEB) model of Kim and Rudd (Phys. Rev. A 50, 3954), a formula with no fitted constant, on the binding and kinetic energies of Hartree–Fock orbitals from PySCF 2.15.1. Those are in def2-TZVP. The level with the largest share (85%) of the orbital that ωB97X-D3(BJ)'s ion lacks is moved to ωB97M-V's vertical ionisation energy, as is any that lies above that, and the others keep Hartree–Fock's energies, which are often too deep. The rates depend strongly on those levels, so they're rougher than the peak. It's the total over all the ions that a collision gives, but leaves out excitation followed by autoionisation. Orbitals of like energies are listed together. Atoms beyond Ne have that basis uncontracted, and SBKJC core potentials, after Huo and Kim (Chem. Phys. Lett. 319, 576). Ionisation from those cores is left out.", "on_G₀W₀'s_levels": "The same sum, on ωB97X-D3(BJ)'s orbitals in that basis, with their binding energies from PySCF's G₀W₀ (density-fitted, by analytic continuation), and with no level moved. Each estimates a band of the photoelectron spectrum, without spin–orbit coupling, though beyond about 20 eV a real band often breaks up into satellites. Levels that DFT puts deeper than 40 eV only keep DFT's energies, and are marked so. A level's make-up is Löwdin's, in the free atoms' orbitals. Each spin has levels of its own, which only roughly stand for the ion's multiplets.", "dipole_and_polarisability": "ωB97M-V without its VV10 term, in PySCF, with all electrons in x2c-TZVPPall and diffuse functions. The polarisability is the electronic part alone, from the dipole in small static fields."}, "checks_against_measurements": ["On 13 measured peak cross sections of main-group molecules (etchants, CO2 and halides of Si, Ga, Ge and Sn), BEB on Hartree–Fock's levels is off by a mean of 1.54 Å² (20.6%), and it misses the limits that were set beforehand (20% in values, 50% in their differences, and 85% of those with the right sign). Its mean signed error is -9.8%, and its largest is 3.71 Å². Its differences between related molecules are 38% off, and 10 of the 11 that are clearly not zero have the right sign. On those 13, BEB on G₀W₀'s levels is off by 22.7%, and misses the limits too. On 7 more (alcohols, oxides of nitrogen and C2H2), which are too few to judge, the two are off by 12.5% and 20.6%, or 16.1% and 19.5% with a rough value for SiMe4.", "The rates, and the cross sections away from the peak, aren't checked.", "On 240 measured photoelectron bands up to 20 eV, of 50 small closed-shell molecules with no metal (matched in order), G₀W₀ is off by a mean of 0.24 eV (1.6%) and at most 1.0 eV, which passes the limit of 3% that was set beforehand. On 58 measured first bands of closed shells, many with heavy atoms, G₀W₀ is off by a mean of 0.15 eV (1.3%) and at most 0.5 eV, which passes the limit of 3% that was set beforehand. Radicals' aren't checked.", "On 16 measured polarisabilities (of hydrides, halides, three metallocenes and OsO4), ωB97M-V is off by a mean of 0.31 Å³ (3.6%), which passes the limit of 6% that was set beforehand, as do its trends. It had no case like this one, so this counts as unchecked."], "vertical_ionisation_energy_eV": {"ωB97M-V": 8.05, "PBE0-D3(BJ)": 8.08, "r²SCAN-D4": 8.04, "B2GP-PLYP-D3(BJ)": 7.94, "CCSD(T)": 7.97}, "Hartree–Fock_orbitals_[binding_eV,kinetic_eV,electrons]": [[9.2, 24.5, 1, "moved to the ionisation energy"], [10.4, 14.6, 3], [11.4, 18.7, 2], [11.5, 19.4, 1], [12.3, 16.6, 1], [14.1, 20.9, 1], [14.7, 23.2, 2], [16.0, 22.9, 1], [16.6, 24.6, 1], [21.3, 26.7, 1], [22.6, 23.9, 1], [25.8, 14.9, 1], [26.4, 18.1, 1], [29.8, 16.8, 1], [30.6, 20.9, 1], [308.2, 436.1, 2]], "BEB_cross_section_Å²": {"10 eV": 0.26, "12 eV": 1.04, "15 eV": 2.85, "20 eV": 5.64, "30 eV": 8.94, "50 eV": 11.1, "70 eV": 11.2, "100 eV": 10.4, "200 eV": 7.75, "500 eV": 4.32, "1000 eV": 2.57}, "its_peak": {"eV": 60, "Å²": 11.3}, "BEB_rate_coefficient_for_Maxwellian_electrons_m³_per_s": {"kT = 2 eV": {"value": 5.6e-16, "with_the_methods'_highest_and_lowest_ionisation_energies": [5.5e-16, 5.8e-16]}, "kT = 3 eV": {"value": 3.8e-15, "with_the_methods'_highest_and_lowest_ionisation_energies": [3.8e-15, 3.9e-15]}, "kT = 5 eV": {"value": 2.1e-14, "with_the_methods'_highest_and_lowest_ionisation_energies": [2.1e-14, 2.1e-14]}, "kT = 10 eV": {"value": 9.5e-14, "with_the_methods'_highest_and_lowest_ionisation_energies": [9.4e-14, 9.5e-14]}}, "on_G₀W₀'s_levels": {"G₀W₀_levels_[binding_eV,kinetic_eV,electrons,make-up]": [[8.3, 28.4, 1, "46% C 2p, 32% I 5p"], [10.2, 15.2, 3, "82% I 5p"], [10.8, 16.8, 1, "55% I 5p, 41% Br 4p"], [11.0, 19.6, 2, "76% Br 4p"], [11.9, 16.9, 1, "62% Br 4p, 20% C 2p"], [13.0, 21.0, 1, "46% C 2p, 39% Br 4p"], [13.6, 21.8, 1, "32% I 5p, 29% C 2p"], [13.9, 22.6, 1, "31% C 2p, 29% I 5p"], [15.1, 23.6, 1, "40% C 2p, 29% Br 4p"], [15.4, 24.4, 1, "43% C 2p, 26% Br 4p"], [19.4, 28.2, 1, "26% C 2s"], [20.0, 27.6, 1, "26% I 5s, 25% C 2s"], [22.8, 15.6, 2, "56% I 5s"], [26.1, 18.3, 2, "60% Br 4s, 21% C 2s"], [282.1, 435.7, 2, "100% C 1s", "DFT's"]], "BEB_cross_section_Å²": {"10 eV": 0.199, "12 eV": 1.16, "15 eV": 3.18, "20 eV": 6.18, "30 eV": 9.8, "50 eV": 12.1, "70 eV": 12.1, "100 eV": 11.2, "200 eV": 8.29, "500 eV": 4.61, "1000 eV": 2.73}, "its_peak": {"eV": 59, "Å²": 12.2}, "BEB_rate_coefficient_for_Maxwellian_electrons_m³_per_s": {"kT = 2 eV": 5.9e-16, "kT = 3 eV": 4.1e-15, "kT = 5 eV": 2.3e-14, "kT = 10 eV": 1e-13}, "agreement": "Its first level, at 8.26 eV, is 2% above ωB97M-V's vertical ionisation energy without its spin–orbit shift. Its peak is 8% above that on Hartree–Fock's levels, and its rate at kT = 3 eV is 8% above theirs."}, "in_ωB97M-V": {"dipole_moment_D": 0.6, "mean_polarisability_Å³": 10.4}, "atoms_in_ωB97X-D3(BJ)_Å": "C 0.000 0.000 0.000; H -0.856 0.120 0.647; Br -0.208 0.450 -1.775; I 1.845 -0.171 0.827", "run_times": ["ωB97X-D3(BJ) relaxations of a neutral species, with its vibrations, and its single points in four functionals and with spin–orbit coupling, and its ions at that structure, its Hartree–Fock orbitals and its dipole in small fields, in PySCF (4 atoms): 288 s on 4 vCPUs (AMD EPYC).", "ωB97X-D3(BJ) single points of a neutral and its cation, with the neutral's Hartree–Fock orbitals and G0W0 levels, in PySCF (4 atoms): 46 s on 4 vCPUs (AMD EPYC)."]}